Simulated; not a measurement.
{"formula": "Pb(PF6)Br", "space_group": "P1", "property": "electric field gradients and quadrupole couplings", "method": {"name": "r²SCAN", "program": "dft", "known_error": "In our tests on 74 crystals, 83 quadrupole couplings of various elements lay typically 10% from the measured ones, and within 25% four times in five, though small ones can be far off."}, "notes": ["The gradients are for atoms at rest. Vzz is the tensor's principal value of largest size. A coupling is the size of eQVzz/h, for the isotope's tabulated quadrupole moment Q (Stone, IAEA, INDC(NDS)-0833, 2021). A site's number counts its element's sites in the structure's order.", "Spin–orbit coupling is left out, which can move the gradients at and beside Pb. In our tests it moved some heavy elements' by next to nothing, and Bi's in Bi₂Se₃ by over half.", "We haven't compared a gradient at Pb with measurement, so the known error doesn't cover it.", "The remaining notes are on the crystal's structure and ground state.", "Without spin–orbit coupling, the gap in r²SCAN of a halide of Tl or Pb is typically about 10% too narrow.", "With spin–orbit coupling a gap in r²SCAN is usually too narrow, so it needn't be nearer the real one than the gap without."], "caution": "Some of these results are doubtful; see the notes after them.", "structure": {"cell": {"a": 4.662, "b": 4.962, "c": 6.945, "alpha": 90.84, "beta": 97.91, "gamma": 106.91}, "sites": [["Pb", "1a", 0, 0, 0], ["P", "1a", 0.7069, 0.079, 0.4255], ["Br", "1a", 0.3103, 0.6083, 0.8933], ["F", "1a", 0.3928, 0.8702, 0.4592], ["F", "1a", 0.5394, 0.1617, 0.2145], ["F", "1a", 0.6509, 0.3319, 0.5392], ["F", "1a", 0.7719, 0.8197, 0.3042], ["F", "1a", 0.8819, 0.9908, 0.6232], ["F", "1a", 1.0222, 0.2798, 0.3727]], "relaxed_in": "r²SCAN", "starting_structure": "a calculated one from the Alexandria database"}, "values": {"sites": {"Pb": {"Vzz_1e21_V_per_m2": 22.2, "asymmetry": 0.96}, "P": {"Vzz_1e21_V_per_m2": 2.96, "asymmetry": 0.5}, "Br": {"Vzz_1e21_V_per_m2": -23.1, "asymmetry": 0.29, "Vzz_axis": "at 84° to its shortest bond (to Pb)", "isotope": "79Br", "quadrupole_coupling_size_MHz": 173, "highest_NQR_line_MHz": 87.4}, "F1": {"Vzz_1e21_V_per_m2": 19.6, "asymmetry": 0.08}, "F2": {"Vzz_1e21_V_per_m2": 18.2, "asymmetry": 0.13}, "F3": {"Vzz_1e21_V_per_m2": 19.7, "asymmetry": 0.08}, "F4": {"Vzz_1e21_V_per_m2": 18.5, "asymmetry": 0.23}, "F5": {"Vzz_1e21_V_per_m2": 19.9, "asymmetry": 0.04}, "F6": {"Vzz_1e21_V_per_m2": 19.1, "asymmetry": 0.13}}}, "ground_state": {"method": "r²SCAN", "program": "dft", "energy_above_hull_meV_per_atom": 32, "magnetic_order": "none"}, "notes_on_the_results": {"notes": ["By Löwdin's projections, Br's p orbital along the axis of Vzz holds 1.92 electrons, and the two across it 1.72 each on average. These counts move charge from anions to cations, so they compare only between sites with like neighbours, and to about 0.03 electron. In our tests an imbalance of under 0.2 electron followed the gradient poorly.", "Where the asymmetry is near 1, Vzz's sign and axis say little."]}, "run_times": {"this_property": ["r²SCAN single point with electric field gradients (9 atoms, 252 k-points): 20 s on 16 vCPUs (Intel Xeon).", "r²SCAN single point (9 atoms, 252 k-points): 14 s on 16 vCPUs (Intel Xeon).", "Together these used 9.1 vCPU-minutes."]}}